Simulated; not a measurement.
{"formula": "MgVF5", "space_group": "P2_1/c", "property": "refractive index and optical absorption", "method": {"name": "r²SCAN+U by independent particles, moved to HSE06's gap, without excitons, local fields, phonons or spin–orbit coupling", "program": "dft", "known_error": "We have no test on magnets, and in our tests on 54 other crystals with direct gaps over 1.2 eV, it missed the refractive index measured below the gap by 3% on average."}, "notes": ["In a magnet one shift for all transitions is crude, and those within an ion's own shell, which colour many such crystals, are missing.", "The onsets share the error of HSE06's gap. In our tests on 44 magnetic insulators of 3d metals, HSE06 missed the measured gap, mostly an edge of absorption, by 0.7 eV on average, and was usually too wide.", "Coordinates of k are in the reciprocal axes of the conventional cell.", "The remaining notes are on the crystal's structure and ground state.", "In our tests on five chlorides and bromides, the gap in r²SCAN with a U was up to 1.5 eV too narrow. We have tested no fluoride, whose gap may be several eV too narrow.", "r²SCAN+U can choose the wrong magnetic order, or give one to a crystal that really has none."], "caution": "The crystal's structure or ground state is in some doubt; see the notes after the results.", "structure": {"cell": {"a": 5.018, "b": 9.615, "c": 7.443, "beta": 109.61}, "sites": [["Mg", "4e", 0.0297, 0.0137, 0.2267], ["V", "4e", 0.3907, 0.2419, 0.6253], ["F", "4e", 0.0855, 0.1165, 0.609], ["F", "4e", 0.1425, 0.107, 1.0076], ["F", "4e", 0.2885, 0.6405, 0.3385], ["F", "4e", 0.3369, 0.171, 0.36], ["F", "4e", 0.3659, 0.5961, 0.7602]], "relaxed_in": "r²SCAN+U (U = 1 eV on V)", "starting_structure": "a calculated one from the Materials Project"}, "values": {"refractive_index_at_long_wavelengths": 1.48, "electronic_permittivity": 2.18, "refractive_index_at_589_nm": 1.49, "refractive_index_at_589_nm_by_polarisation": {"along c": 1.45, "perpendicular to the bc plane": 1.5, "along b": 1.51}, "birefringence_at_long_wavelengths": 0.05, "birefringence_at_589_nm": 0.052, "abbe_number": 62, "onset_of_direct_absorption_at_1_per_μm_eV": 3.7, "onset_above_band_gap_eV": 0.03, "onset_of_direct_absorption_at_10_per_μm_eV": 7.0, "direct_absorption_at_589_nm_per_μm": 0, "efficiency_of_an_ideal_solar_cell_0.5_μm_thick_by_direct_absorption_percent": 0.4}, "ground_state": {"method": "r²SCAN+U", "program": "dft", "energy_above_hull_meV_per_atom": 44, "magnetic_order": "ferromagnetic", "kind_of_order_is_decided_in_this_method": false}, "notes_on_the_results": {"notes": ["Every transition is moved up by 1.78 eV, which makes the least direct gap 3.67 eV, as in HSE06. That is also its band gap.", "The transition across r²SCAN+U's least direct gap, at a point near k = (0.33, 0, −0.42), is forbidden or nearly so: its Kane energy 2|p|²/m is under 0.01 eV. No transition at that point up to 3.0 eV higher has a mean Kane energy of 1 eV.", "The polarisations' onsets lie close together: their spread, from where one reaches 1 per μm to where all do, is 0.01 eV.", "Up to 11 eV, the mean ε₂, smoothed by 0.1 eV, has peaks of 0.20 at 5.9 eV, 0.74 at 7.4 eV and 2.4 at 10.7 eV.", "The remaining notes are on the crystal's structure and ground state.", "Another structure of this formula, one from the Materials Project in space group C2/c, lies 8 meV per atom below the crystal.", "The magnetic order is undecided, since the lowest states are too close to rank with confidence."]}, "run_times": {"this_property": ["HSE06 single point with band energies (28 atoms, 24 k-points, bands at 9 k-points, spin-polarised): 1.8 min on 16 vCPUs (AMD EPYC).", "r²SCAN+U single point with independent-particle optics (28 atoms, 120 k-points, 30-point k-mesh for the optics, 217 bands, k·p interpolation between the k-points, spin-polarised): 60 s on 16 vCPUs (AMD EPYC).", "r²SCAN+U single point with independent-particle optics (28 atoms, 120 k-points, 1 k-point for the optics, 59 empty bands, spin-polarised): 1.8 min on 16 vCPUs (AMD EPYC).", "Together these used 74 vCPU-minutes."]}}